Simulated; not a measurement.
{"formula": "Ti6ZnGa2", "space_group": "C2/m", "property": "relaxed structure and formation energy", "method": {"name": "r²SCAN", "program": "dft", "known_error": "On alloys and other crystals with few anions or none in our tests, it missed measured formation enthalpies by 0.05 eV per atom and volumes by 1.5% on average. Its competing phases and elements may have used any of our builds. Put on one zero, their energies agreed within 0.13 meV per atom in nine of ten, but about one magnetic run in fifty ended in another state."}, "notes": ["A learned potential took the relaxation's first steps, and DFT finished it. No distortion of lower symmetry was looked for, except any that an order of spins or orbitals brings, so the crystal may be unstable against one.", "The hull is built from a list of measured and predicted phases of these elements, in the same method. Most of those were relaxed by a learned potential and then loosely by DFT, which in a few left the potential's cell as it was.", "In our tests the cohesive energies of 22 transition metals missed by 0.4 eV per atom on average, and a compound carries its elements' errors in proportion.", "The states at the Fermi level are averaged over about 0.1 eV.", "A label such as Ti1 counts that element's sites, in the structure's order.", "The formation energy is relative to ω-Ti (lower in r²SCAN than its usual form), hcp Zn and α-Ga.", "Our list of phases has no other structure of this formula, so none was compared."], "values": {"formation_energy_eV_per_atom": -0.29, "energy_above_hull_meV_per_atom": 77, "cohesive_energy_eV_per_atom": 4.21, "band_gap_eV": 0.0, "states_at_fermi_level_per_eV_per_atom": 0.73, "unenhanced_sommerfeld_coefficient_mJ_per_K2_per_mol_of_atoms": 1.72, "density_g_per_cm3": 5.56, "volume_Å3_per_atom": 16.33, "magnetic_order": "none", "dimensions_of_bonding": 3, "is_polar": false, "nearest_neighbours_Å": {"Ti–Ga": 2.72, "Ti–Zn": 2.73}, "neighbours": {"Ti1": "3 Ga at 2.72 Å and 10 Ti (8 at 2.91 to 3.01 and 2 at 3.47 Å)", "Ti2": "3 Ga (2 at 2.72 and 1 at 2.76 Å), 2 Zn at 2.73 Å and 7 Ti at 2.77 to 3.01 Å [anticuboctahedron]", "Ti3": "2 Ga at 2.73 Å, 8 Ti at 2.76 to 3.01 Å and 2 Zn at 2.82 Å [anticuboctahedron]", "Zn": "8 Ti (4 at 2.73 and 4 at 2.82 Å), 2 Ga at 2.75 Å and 2 Zn at 3.01 Å [cuboctahedron]", "Ga": "8 Ti (5 at 2.72, 2 at 2.73 and 1 at 2.76 Å), 1 Zn at 2.75 Å and 2 Ga at 3.01 Å"}, "lowest_mixture_of_other_formulas": [{"formula": "Ti2Ga", "space_group": "P6_3/mmc", "share_of_atoms": 0.667, "formation_energy_eV_per_atom": -0.46, "structure_is_from": "the Materials Project"}, {"formula": "Ti2Zn", "space_group": "I4/mmm", "share_of_atoms": 0.333, "formation_energy_eV_per_atom": -0.18, "structure_is_from": "the Materials Project"}], "energy_above_that_mixture_meV_per_atom": 77}, "structure": {"cell": {"a": 13.29, "b": 3.006, "c": 7.469, "beta": 99.78}, "sites": [["Ti", "4i", 0.1581, 0, 0.606], ["Ti", "4i", 0.3372, 0, 0.0572], ["Ti", "4i", 0.4817, 0, 0.6767], ["Zn", "2a", 0, 0, 0], ["Ga", "4i", 0.1777, 0, 0.2499]], "relaxed_in": "r²SCAN", "before_relaxation": {"source": "a calculated one from the Alexandria database", "space_group": "C2/m", "cell": {"a": 13.372, "b": 3.005, "c": 7.528, "beta": 100.1}, "sites": [["Ti", "4i", 0.157, 0, 0.605], ["Ti", "4i", 0.3368, 0, 0.0595], ["Ti", "4i", 0.4838, 0, 0.6759], ["Zn", "2a", 0, 0, 0], ["Ga", "4i", 0.1773, 0, 0.2504]]}}, "notes_on_the_results": {"notes": ["No state is clearly lower than this one, of those found from ten collinear starts."]}, "run_times": {"relaxation_and_ground_state": ["The learned potential PET-MAD, first guess at the structure, which DFT may not use (9 atoms): 13 s on 4 vCPUs (AMD EPYC).", "r²SCAN single point, 5 runs (9 atoms): from 13 s (360 k-points, light settings) to 18 s (392 k-points, light settings) on 4 vCPUs (AMD EPYC), summing to 80 s.", "r²SCAN single point, 13 runs: from 10 s (9 atoms, 360 k-points, spin-polarised, light settings) to 87 s (18 atoms, 384 k-points, spin-polarised) on 16 vCPUs (AMD EPYC), summing to 5.7 min.", "r²SCAN relaxation, 2 runs (9 atoms, 320 k-points, spin-polarised): 33 s (7 steps) and 43 s (8 steps) on 16 vCPUs (AMD EPYC).", "r²SCAN single point with band energies (9 atoms, 360 k-points, bands at 414 k-points): 13 s on 16 vCPUs (AMD EPYC).", "Together these used 2.0 vCPU-hours."]}}